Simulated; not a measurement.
{"formula": "Co3NiAs12", "space_group": "R-3", "property": "magnetic moments under pressure", "method": {"name": "r²SCAN, from cells of slightly less and more volume with the shape and atoms relaxed, at 0 K", "program": "dft", "known_error": "In our tests of r²SCAN on three strongly magnetic metals, the net moment's fall with pressure was within 12% of the measured one in two of them, but three times too small in YFe₂, and in 29 crystals whose d ln m/d ln V was 1 or more, another meta-GGA found no magnetic order in half, and typically differed by a factor of two in the rest."}, "notes": ["The remaining notes are on the crystal's structure and ground state.", "r²SCAN puts the magnetic metals Cr, Fe and Co too low in energy beside many of their compounds, so one that has been made can seem unstable, most of all where that element is among its competing phases."], "caution": "The crystal's structure or ground state is in some doubt; see the notes after the results.", "structure": {"cell": {"a": 11.657, "c": 7.119}, "sites": [["Co", "9d", 0.5, 0, 0.5], ["Ni", "3b", 0, 0, 0.5], ["As", "18f", 0.0137, 0.1805, 0.3279], ["As", "18f", 0.0555, 0.6031, 0.794]], "relaxed_in": "r²SCAN", "starting_structure": "a guess, made by putting other elements into another crystal's structure, and relaxing or resizing it with learned potentials"}, "values": {"log_moment_slope_with_log_volume": 9.01, "hydrostatic_bulk_modulus_GPa": 117}, "ground_state": {"method": "r²SCAN", "program": "dft", "energy_above_hull_meV_per_atom": 15, "magnetic_order": "ferromagnetic", "kind_of_order_is_decided_in_this_method": false}, "notes_on_the_results": {"notes": ["With 2% less and more volume (steps of 0.02 in ln V), and the shape and atoms relaxed, in the same magnetic order, the pressure changes by +2.45 and −2.23 GPa, which is a bulk modulus of 117 GPa. Each 1% of volume changes a by 0.34% and c by 0.33%.", "The integral of the spin density's size, which is 0.05 μB per atom, changes by −19.87% when squeezed and by +16.16% when stretched, so d ln m/d ln V is 9.01. The net moment changes by −0.112 and +0.081 μB per formula unit.", "The remaining notes are on the crystal's structure and ground state.", "The magnetic order is undecided, since the lowest states are too close to rank with confidence. DFT often gives a metal weak moments that the real one lacks, so this one's may not be real."]}, "run_times": {"this_property": ["r²SCAN relaxation in a fixed cell, 5 runs (16 atoms, 7×7×7 k-mesh, spin-polarised): from 48 s (1 step) to 2.3 min (4 steps) on 16 vCPUs (Intel Xeon), summing to 6.8 min."]}}